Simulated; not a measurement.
{"formula": "ZrTe3O8", "space_group": "Ia-3", "property": "relaxed structure and ground state", "method": {"name": "r²SCAN+D3", "program": "dft", "in_general": "The crystal is relaxed with density functional theory in a plane-wave PAW code, using r²SCAN+D3, with spin. That is r²SCAN, a meta-GGA functional, with the D3(BJ) correction for dispersion forces. DFT starts from a learned potential's guess (PET-MAD or PET-OMat) where that lies near the starting structure, and from the starting structure too where the guess goes far. A few collinear magnetic orders are tried wherever a moment survives, and the relaxation keeps the starting symmetry unless such an order lowers it. All this is at 0 K, for perfectly ordered crystals, without zero-point energy, spin–orbit coupling or a Hubbard U. D3 adds an attraction between pairs of atoms, whose strength goes by their elements and their numbers of neighbours. It is used with Becke–Johnson damping and without its three-body term. D4 has one, but its pair terms differ too, since they depend on charges and have other fitted numbers. In the binding between layers, chains or molecules, that difference outweighed the triples in about half of 38 crystals that we compared. For some elements the pairs' strength can change abruptly with the number of neighbours, which put steps of up to 75 meV per atom in the energies of their measured crystals as we scaled the cells. Such steps turned up with Cr, Mn, Fe, Co, Ni, Ge, Mo, Tc, Ru, Pd, In, Sn, W, Re, Tl and Pb, though seldom with some of them."}, "structure": {"cell": {"a": 11.269}, "sites": [["Zr", "8a", 0, 0, 0], ["Te", "24d", 0.2083, 0, 0.25], ["O", "16c", 0.1679, 0.1679, 0.1679], ["O", "48e", 0.0648, 0.1374, 0.6045]], "relaxed_in": "r²SCAN+D3", "starting_structure": "a measured one from the Crystallography Open Database", "before_relaxation": {"space_group": "Ia-3", "cell": {"a": 11.308}, "sites": [["Zr", "8a", 0, 0, 0], ["Te", "24d", 0.2064, 0, 0.25], ["O", "16c", 0.1707, 0.1707, 0.1707], ["O", "48e", 0.0621, 0.138, 0.6035]]}}, "values": {"volume_Å3_per_atom": 14.91, "density_g_per_cm3": 5.59, "formation_energy_eV_per_atom": -1.778, "band_gap_eV": 4.25, "least_direct_gap_eV": 4.25, "magnetic_order": "none"}, "measured": ["Measured at an unlisted temperature: a = 11.308 Å (Zeitschrift für Kristallographie - New Crystal Structures 218, 293, 2003; COD 8100418). The relaxed volume is 1.0% smaller. In the measured cell, the relaxed fractional coordinates put every atom within 0.06 Å of its measured place."], "notes_on_the_results": {"notes": ["Relaxed ZrTe₃O₈: space group Ia-3, 48 atoms in the primitive cell, 14.91 Å³ per atom, 5.59 g/cm³", "Neighbours: Zr has 6 O at 2.08 Å [ZrO₆ octahedron]. Te has 4 O (2 at 1.87 and 2 at 2.15 Å, the nearest two 103° apart). O1 has 3 Te at 2.15 Å. O2 has 1 Te at 1.87 Å and 1 Zr at 2.08 Å (Te–O–Zr 136°).", "Formation energy: −1.778 eV per atom, from ω-Zr (space group P6/mmm; r²SCAN+D3 puts this form 16 meV per atom lower than hcp Zr), trigonal Te (space group P3_121) and O₂ molecules.", "Magnetism: no moments survive from a start with parallel spins.", "Band gap (r²SCAN+D3): 4.25 eV, direct, at Γ."]}, "run_times": {"this_calculation": ["The learned potential PET-MAD, first guess at the structure, which DFT may not use (48 atoms): 19 s on 4 vCPUs (AMD EPYC).", "r²SCAN+D3 single point, 2 runs (48 atoms): 7 s (4×4×4 k-mesh) and 8 s (3×3×3 k-mesh, spin-polarised) on 16 vCPUs (AMD EPYC).", "r²SCAN+D3 relaxation (48 atoms, 3×3×3 k-mesh, 7 steps): 18 s on 16 vCPUs (Intel Xeon).", "r²SCAN+D3 single point with band energies, 2 runs (48 atoms, 3×3×3 k-mesh): 10 s (bands at 2 k-points) and 24 s (bands at 25 k-points) on 16 vCPUs (Intel Xeon).", "s-dftd3, D3 dispersion energies at several volumes (48 atoms): 1 s on 4 vCPUs (AMD EPYC).", "Together these used 19 vCPU-minutes."]}}